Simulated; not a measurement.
{"series": "The Hg–Sr system: Hall coefficients", "what_changes": "the structure, and the share of Sr where the formulas differ", "about": "These values are gathered from the members' own records, and the series may have further members that aren't given here. A pair of members is compared in the methods that have both. The methods disagree on it if two put it in opposite orders, each by more than any stated margin, and it's otherwise too close to tell if one is within that margin. Signs are counted likewise. A percentage is null where the mean size is within the margin. Agreement between methods doesn't show that they're right.", "quantities": [{"quantity": "the mean weak-field Hall coefficient at 295 K, for equal mean free paths, in 1e-10 m³/C", "methods_and_checks": ["Plane-wave PAW DFT, on perfect crystals at zero pressure, some of which may really be disordered, or stable only at another pressure or temperature. The main method is r²SCAN. Every method takes the main one's 0 K lattice. The transport is semiclassical, and the scattering isn't calculated: all states are assumed to have equal paths. The mean is a third of the Hall tensor's trace, and is negative for electrons. Our Hall coefficients missed their lab check, which was fixed beforehand for equal paths. In 15 nonmagnetic compounds at room temperature, two of them silicides and none an aluminide, the main method's differed from the measured ones by a median 59%, with one sign wrong, and 5 of 14 elements' signs were wrong too. For equal times the compounds' differed by 57%, with no sign wrong. With the phonons' own scattering they differed by 39%, with no sign wrong, in the 14 that gave a value. Most of the measurements are of films or were read off figures, and three doubtful ones were left out. Other studies of three of our worst misses, which we looked for only afterwards, differ from those used by up to tenfold and lie nearer to ours, so these figures may overstate our errors up to twofold."], "members": [{"member": "SrHg3 (P6_3/mmc)", "note": "In HSE06 the program warned of a possible lower state, with a gap or unpaired spins, though true metals can get that warning too. None was searched for. For a field along at least one axis, the Hall coefficient's sign depends on the scattering.", "r²SCAN": -1.64, "PBEsol": -1.66, "LAK": -1.8, "HSE06": -1.52, "r²SCAN with spin–orbit coupling": -1.95}, {"member": "SrHg2 (Imma)", "note": "In HSE06 the program warned of a possible lower state, with a gap or unpaired spins, though true metals can get that warning too. None was searched for. For a field along at least one axis, the Hall coefficient's sign depends on the scattering.", "r²SCAN": 2.56, "PBEsol": 0.944, "LAK": 2.55, "HSE06": 3.01, "r²SCAN with spin–orbit coupling": 3.31}, {"member": "SrHg2 (P6/mmm)", "note": "Its lattice has imaginary harmonic phonons at 295 K in r²SCAN and PBEsol, of up to 2.2i meV. Whether the real crystal keeps this structure wasn't calculated. In r²SCAN and PBEsol the program warned that its phonons hadn't converged with their meshes. For a field along at least one axis, the Hall coefficient's sign depends on the scattering.", "r²SCAN": 2.22, "PBEsol": 0.77, "LAK": 2.24, "HSE06": 2.65, "r²SCAN with spin–orbit coupling": 3.02}, {"member": "SrHg (Pm-3m)", "note": "In r²SCAN its bands' parts of the mean Hall coefficient for equal paths nearly cancel, so unequal scattering could change even its sign.", "r²SCAN": 0.485, "PBEsol": 0.573, "LAK": 0.457, "HSE06": 0.577, "r²SCAN with spin–orbit coupling": -0.471}, {"member": "Sr3Hg2 (P4/mbm)", "note": "In r²SCAN the search couldn't confirm that it has no lower, magnetic state. In HSE06 the program warned of a possible lower state, with a gap or unpaired spins, though true metals can get that warning too. None was searched for. The mean Hall coefficient's sign depends on the scattering: r²SCAN's for equal paths is the opposite of that for equal times, and so may be wrong. In r²SCAN its bands' parts of the mean Hall coefficient for equal paths nearly cancel, so unequal scattering could change even its sign.", "r²SCAN": -1.74, "PBEsol": -0.595, "LAK": -1.31, "HSE06": -1.81, "r²SCAN with spin–orbit coupling": 1.51}], "agreement": {"margin": 0.05, "all methods": {"on_each_member's_sign": {"agree": 3, "disagree": 2}, "on_each_pair's_order": {"agree": 8, "disagree": 2}}, "PBEsol against r²SCAN": {"on_each_member's_sign": {"agree": 5, "disagree": 0}, "on_each_pair's_order": {"agree": 9, "disagree": 1}, "mean_difference": -0.371, "mean_absolute_difference_as_percent_of_the_mean_size": 50.0, "mean_absolute_difference_in_changes_between_members_as_percent_of_their_mean_size": 56.7}, "LAK against r²SCAN": {"on_each_member's_sign": {"agree": 5, "disagree": 0}, "on_each_pair's_order": {"agree": 9, "disagree": 1}, "mean_difference": 0.0504, "mean_absolute_difference_as_percent_of_the_mean_size": 7.5, "mean_absolute_difference_in_changes_between_members_as_percent_of_their_mean_size": 9.9}, "HSE06 against r²SCAN": {"on_each_member's_sign": {"agree": 5, "disagree": 0}, "on_each_pair's_order": {"agree": 10, "disagree": 0}, "mean_difference": 0.204, "mean_absolute_difference_as_percent_of_the_mean_size": 13.4, "mean_absolute_difference_in_changes_between_members_as_percent_of_their_mean_size": 11.1}, "r²SCAN with spin–orbit coupling against r²SCAN": {"on_each_member's_sign": {"agree": 3, "disagree": 2}, "on_each_pair's_order": {"agree": 8, "disagree": 2}, "mean_difference": 0.707, "mean_absolute_difference_as_percent_of_the_mean_size": 70.2, "mean_absolute_difference_in_changes_between_members_as_percent_of_their_mean_size": 76.4}}}, {"quantity": "the mean weak-field Hall coefficient at 295 K, for equal relaxation times, in 1e-10 m³/C", "methods_and_checks": ["Plane-wave PAW DFT, on perfect crystals at zero pressure, some of which may really be disordered, or stable only at another pressure or temperature. The main method is r²SCAN. Every method takes the main one's 0 K lattice. The transport is semiclassical, and the scattering isn't calculated: all states are assumed to have equal times. The mean is a third of the Hall tensor's trace, and is negative for electrons. Our Hall coefficients missed their lab check, which was fixed beforehand for equal paths. In 15 nonmagnetic compounds at room temperature, two of them silicides and none an aluminide, the main method's differed from the measured ones by a median 59%, with one sign wrong, and 5 of 14 elements' signs were wrong too. For equal times the compounds' differed by 57%, with no sign wrong. With the phonons' own scattering they differed by 39%, with no sign wrong, in the 14 that gave a value. Most of the measurements are of films or were read off figures, and three doubtful ones were left out. Other studies of three of our worst misses, which we looked for only afterwards, differ from those used by up to tenfold and lie nearer to ours, so these figures may overstate our errors up to twofold."], "members": [{"member": "SrHg3 (P6_3/mmc)", "note": "In HSE06 the program warned of a possible lower state, with a gap or unpaired spins, though true metals can get that warning too. None was searched for. For a field along at least one axis, the Hall coefficient's sign depends on the scattering.", "r²SCAN": -1.95, "PBEsol": -1.99, "LAK": -1.51, "HSE06": -2.03, "r²SCAN with spin–orbit coupling": -2.51}, {"member": "SrHg2 (Imma)", "note": "In HSE06 the program warned of a possible lower state, with a gap or unpaired spins, though true metals can get that warning too. None was searched for. For a field along at least one axis, the Hall coefficient's sign depends on the scattering.", "r²SCAN": 7.36, "PBEsol": 5.94, "LAK": 6.85, "HSE06": 7.17, "r²SCAN with spin–orbit coupling": 8.6}, {"member": "SrHg2 (P6/mmm)", "note": "Its lattice has imaginary harmonic phonons at 295 K in r²SCAN and PBEsol, of up to 2.2i meV. Whether the real crystal keeps this structure wasn't calculated. In r²SCAN and PBEsol the program warned that its phonons hadn't converged with their meshes. For a field along at least one axis, the Hall coefficient's sign depends on the scattering.", "r²SCAN": 6.28, "PBEsol": 4.79, "LAK": 5.27, "HSE06": 6.11, "r²SCAN with spin–orbit coupling": 6.38}, {"member": "SrHg (Pm-3m)", "note": "In r²SCAN its bands' parts of the mean Hall coefficient for equal paths nearly cancel, so unequal scattering could change even its sign.", "r²SCAN": 0.057, "PBEsol": 0.475, "LAK": 0.005, "HSE06": 0.251, "r²SCAN with spin–orbit coupling": 0.181}, {"member": "Sr3Hg2 (P4/mbm)", "note": "In r²SCAN the search couldn't confirm that it has no lower, magnetic state. In HSE06 the program warned of a possible lower state, with a gap or unpaired spins, though true metals can get that warning too. None was searched for. The mean Hall coefficient's sign depends on the scattering: r²SCAN's for equal paths is the opposite of that for equal times, and so may be wrong. In r²SCAN its bands' parts of the mean Hall coefficient for equal paths nearly cancel, so unequal scattering could change even its sign.", "r²SCAN": 0.695, "PBEsol": 2.37, "LAK": 0.587, "HSE06": -0.16, "r²SCAN with spin–orbit coupling": 1.07}], "agreement": {"margin": 0.05, "all methods": {"on_each_member's_sign": {"agree": 3, "disagree": 1, "too_close_to_tell": 1}, "on_each_pair's_order": {"agree": 9, "disagree": 1}}, "PBEsol against r²SCAN": {"on_each_member's_sign": {"agree": 5, "disagree": 0}, "on_each_pair's_order": {"agree": 10, "disagree": 0}, "mean_difference": -0.171, "mean_absolute_difference_as_percent_of_the_mean_size": 30.9, "mean_absolute_difference_in_changes_between_members_as_percent_of_their_mean_size": 32.9}, "LAK against r²SCAN": {"on_each_member's_sign": {"agree": 4, "disagree": 0, "too_close_to_tell": 1}, "on_each_pair's_order": {"agree": 10, "disagree": 0}, "mean_difference": -0.248, "mean_absolute_difference_as_percent_of_the_mean_size": 13.0, "mean_absolute_difference_in_changes_between_members_as_percent_of_their_mean_size": 13.5}, "HSE06 against r²SCAN": {"on_each_member's_sign": {"agree": 4, "disagree": 1}, "on_each_pair's_order": {"agree": 9, "disagree": 1}, "mean_difference": -0.22, "mean_absolute_difference_as_percent_of_the_mean_size": 9.1, "mean_absolute_difference_in_changes_between_members_as_percent_of_their_mean_size": 8.9}, "r²SCAN with spin–orbit coupling against r²SCAN": {"on_each_member's_sign": {"agree": 5, "disagree": 0}, "on_each_pair's_order": {"agree": 10, "disagree": 0}, "mean_difference": 0.256, "mean_absolute_difference_as_percent_of_the_mean_size": 14.7, "mean_absolute_difference_in_changes_between_members_as_percent_of_their_mean_size": 15.6}}}, {"quantity": "the transverse magnetoresistance at 295 K, in 10 T and for a path of 10 nm, in %", "methods_and_checks": ["Plane-wave PAW DFT, on perfect crystals at zero pressure, some of which may really be disordered, or stable only at another pressure or temperature. The main method is r²SCAN. Every method takes the main one's 0 K lattice. The transport is semiclassical, and the scattering isn't calculated: all states are assumed to have equal paths. It's a mean over three axes at right angles, and has no lab check."], "members": [{"member": "SrHg3 (P6_3/mmc)", "note": "In HSE06 the program warned of a possible lower state, with a gap or unpaired spins, though true metals can get that warning too. None was searched for.", "r²SCAN": 5.1, "PBEsol": 5.2, "LAK": 5.3, "HSE06": 5.1, "r²SCAN with spin–orbit coupling": 3.8}, {"member": "SrHg2 (Imma)", "note": "In HSE06 the program warned of a possible lower state, with a gap or unpaired spins, though true metals can get that warning too. None was searched for.", "r²SCAN": 3.0, "PBEsol": 3.4, "LAK": 3.1, "HSE06": 2.9, "r²SCAN with spin–orbit coupling": 2.4}, {"member": "SrHg2 (P6/mmm)", "note": "Its lattice has imaginary harmonic phonons at 295 K in r²SCAN and PBEsol, of up to 2.2i meV. Whether the real crystal keeps this structure wasn't calculated. In r²SCAN and PBEsol the program warned that its phonons hadn't converged with their meshes.", "r²SCAN": 1.7, "PBEsol": 1.8, "LAK": 1.7, "HSE06": 1.7, "r²SCAN with spin–orbit coupling": 1.4}, {"member": "SrHg (Pm-3m)", "r²SCAN": 1.3, "PBEsol": 1.3, "LAK": 1.3, "HSE06": 1.3, "r²SCAN with spin–orbit coupling": 0.86}, {"member": "Sr3Hg2 (P4/mbm)", "note": "In r²SCAN the search couldn't confirm that it has no lower, magnetic state. In HSE06 the program warned of a possible lower state, with a gap or unpaired spins, though true metals can get that warning too. None was searched for.", "r²SCAN": 3.5, "PBEsol": 2.9, "LAK": 3.8, "HSE06": 3.7, "r²SCAN with spin–orbit coupling": 3.6}], "agreement": {"margin": 0.01, "all methods": {"on_each_member's_sign": {"agree": 5, "disagree": 0}, "on_each_pair's_order": {"agree": 9, "disagree": 1}}, "PBEsol against r²SCAN": {"on_each_member's_sign": {"agree": 5, "disagree": 0}, "on_each_pair's_order": {"agree": 9, "disagree": 1}, "mean_difference": 0.0, "mean_absolute_difference_as_percent_of_the_mean_size": 8.2, "mean_absolute_difference_in_changes_between_members_as_percent_of_their_mean_size": 22.3}, "LAK against r²SCAN": {"on_each_member's_sign": {"agree": 5, "disagree": 0}, "on_each_pair's_order": {"agree": 10, "disagree": 0}, "mean_difference": 0.12, "mean_absolute_difference_as_percent_of_the_mean_size": 4.1, "mean_absolute_difference_in_changes_between_members_as_percent_of_their_mean_size": 8.5}, "HSE06 against r²SCAN": {"on_each_member's_sign": {"agree": 5, "disagree": 0}, "on_each_pair's_order": {"agree": 10, "disagree": 0}, "mean_difference": 0.02, "mean_absolute_difference_as_percent_of_the_mean_size": 2.1, "mean_absolute_difference_in_changes_between_members_as_percent_of_their_mean_size": 6.4}, "r²SCAN with spin–orbit coupling against r²SCAN": {"on_each_member's_sign": {"agree": 5, "disagree": 0}, "on_each_pair's_order": {"agree": 10, "disagree": 0}, "mean_difference": -0.508, "mean_absolute_difference_as_percent_of_the_mean_size": 18.8, "mean_absolute_difference_in_changes_between_members_as_percent_of_their_mean_size": 33.0}}}, {"quantity": "the mean weak-field Hall coefficient at 295 K, for the phonons' own scattering, in 1e-10 m³/C", "methods_and_checks": ["Plane-wave PAW DFT, on perfect crystals at zero pressure, some of which may really be disordered, or stable only at another pressure or temperature. The main method is r²SCAN. The linearised Boltzmann equation was solved at 295 K, at each functional's own 0 K lattice and without spin–orbit coupling, with harmonic phonons and their couplings from density-functional perturbation theory. It leaves out thermal expansion, anharmonicity, defects and all other scattering. The mean is a third of the Hall tensor's trace, and is negative for electrons. Our Hall coefficients missed their lab check, which was fixed beforehand for equal paths. In 15 nonmagnetic compounds at room temperature, two of them silicides and none an aluminide, the main method's differed from the measured ones by a median 59%, with one sign wrong, and 5 of 14 elements' signs were wrong too. For equal times the compounds' differed by 57%, with no sign wrong. With the phonons' own scattering they differed by 39%, with no sign wrong, in the 14 that gave a value. Most of the measurements are of films or were read off figures, and three doubtful ones were left out. Other studies of three of our worst misses, which we looked for only afterwards, differ from those used by up to tenfold and lie nearer to ours, so these figures may overstate our errors up to twofold."], "members": [{"member": "SrHg2 (P6/mmm)", "note": "Its lattice has imaginary harmonic phonons at 295 K in r²SCAN and PBEsol, of up to 2.2i meV. Whether the real crystal keeps this structure wasn't calculated. In r²SCAN and PBEsol the program warned that its phonons hadn't converged with their meshes. There's no value in r²SCAN and PBEsol.", "RPBE": 0.253}, {"member": "SrHg (Pm-3m)", "note": "In r²SCAN the program puts the Hall tensor's numerical error at over 5%.", "r²SCAN": 0.083, "PBEsol": 0.303, "RPBE": 0.836}]}]}